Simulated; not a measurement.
{"formula": "ZrMoSi", "space_group": "Pnma", "property": "vacancy", "of": {"defect": "Zr vacancy", "ends_as": "Mo on Zr's site, 3.4 Å from a vacancy of Mo", "charge": 0}, "method": {"name": "r²SCAN supercell, relaxed in a fixed cell", "program": "dft", "known_error": "In 25 pure metals the vacancy's energy was 0.3 eV from the measured one on average and up to 1.1 eV off; no alloy or metallic compound was checked, and of magnetic compounds only two oxides, whose O vacancies were 0.3 and 0.9 eV too high."}, "notes": ["It is in a supercell of 48 atoms that repeats every 9.9 Å.", "In the compound the chemical potential of Zr is at most its element's, and wherever it is lower, the vacancy costs less by as much."], "structure": {"cell": {"a": 6.979, "b": 3.527, "c": 8.219}, "sites": [["Zr", "4c", 0.0432, 0.25, 0.1679], ["Mo", "4c", 0.131, 0.25, 0.561], ["Si", "4c", 0.257, 0.25, 0.8631]], "relaxed_in": "r²SCAN", "starting_structure": "a calculated one from the Materials Project"}, "values": {"formation_energy_with_its_atom_put_in_its_element_eV": 3.98, "the_same_with_no_atom_moved_eV": 4.52, "element_as": "ω-Zr (space group P6/mmm, lower in r²SCAN than its usual form)", "change_of_net_moment_muB": 0.0}, "ground_state": {"method": "r²SCAN", "program": "dft", "energy_above_hull_meV_per_atom": 0, "magnetic_order": "none"}, "notes_on_the_results": {"notes": ["Relaxing moves the nearest atoms: 5 Si by 0.07 Å inwards on average; 5 Mo by 0.01 Å inwards on average. One Mo atom moves into the empty site and leaves its own, so the defect is an antisite, 3.4 Å from a vacancy of Mo. The distances that shorten by 0.4 Å or more, to under 3.6 Å, are 2 Mo–Mo from 4.77 to 3.03 Å, 2 Mo–Mo from 5.54 to 3.04 Å, 2 Mo–Si from 5.79 to 2.72 Å, 2 Mo–Zr from 4.92 to 3.49 Å, 1 Mo–Mo from 6.19 to 3.28 Å and 1 Mo–Si from 4.41 to 2.90 Å.", "A learned potential (PET-OMat) gave DFT its first guess, and found no other low minimum by pushing the atoms around this vacancy. The potential also relaxed nearby atoms of other elements into the empty site. Only its lowest result was a further starting structure for DFT, with one Mo moved in from 3.4 Å away, though the nearest Mo lies at 3.0 Å. That led to the lowest form. A form with the site still empty could persist behind a barrier, which wasn't calculated. Such a search can miss a still lower form. Also relaxed: the same site from its first guess, 0.30 eV higher (its largest move is Si's 0.14 Å)."]}, "run_times": {"this_property": ["The learned potential PET-OMat, relaxations of a supercell with a vacancy (47 atoms, 1 defect position): 20 s on 16 vCPUs (AMD EPYC).", "r²SCAN relaxation in a fixed cell (47 atoms, 3×3×3 k-mesh, 5 steps): 34 s on 16 vCPUs (AMD EPYC).", "r²SCAN single point, 5 runs: from 14 s (12 atoms, 864 k-points) to 1.9 min (47 atoms, 6×6×6 k-mesh) on 16 vCPUs (AMD EPYC), summing to 4.0 min.", "r²SCAN single point (12 atoms, 108 k-points): 11 s on 4 vCPUs (AMD EPYC).", "r²SCAN relaxation in a fixed cell, 2 runs (3×3×3 k-mesh, 5 steps): 3.6 min (47 atoms) and 4.7 min (48 atoms) on 4 vCPUs (Intel Xeon).", "r²SCAN single point, 2 runs (47 atoms, 3×3×3 k-mesh, spin-polarised): 4.5 to 5.3 min each on 4 vCPUs (Intel Xeon).", "r²SCAN single point (47 atoms, 6×6×6 k-mesh): 2.3 min on 16 vCPUs (Intel Xeon).", "Together these used 3.2 vCPU-hours.", "Its runs, timed or not, include those on the perfect crystal, but not any shared ones behind its element's energy.", "Besides those, the learned potential PET-OMat, relaxations with an atom of another element moved into the empty site: 5 min on 16 vCPUs (AMD EPYC), for 64 vacancies at once."]}}